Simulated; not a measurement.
{"formula": "Ta4MnSi", "space_group": "P4/mcc", "property": "magnetic ground state among collinear orders", "method": {"name": "r²SCAN", "program": "dft", "known_error": "On metals of V to Ni other than oxides and halides in our tests, it told rightly whether a magnet has a net moment or is an antiferromagnet in 82 of 96, made strong magnets' net moments 14% too large on average, and gave moments to 13 of 22 that have no magnetic order. Its competing phases and elements may have used any of our builds. Put on one zero, their energies agreed within 0.13 meV per atom in nine of ten, but about one magnetic run in fifty ended in another state."}, "notes": ["The moments are spins alone, and a site's is that within a sphere whose radius is about 0.4 of its atom's shortest bond.", "The values with spin–orbit coupling rest on a further run, with no atom moved and the spins started along c. All the others leave it out.", "Plain r²SCAN's moments in the antiferromagnetic metals that we tested were about right where the measured ones are large, but 1 to 2 μB too high where those are about 2 μB or less. Plain r²SCAN also gives moments, small or large, to many metals that have no magnetic order."], "caution": "Some of these results are doubtful; see the notes after them.", "values": {"magnetic_order": "antiferromagnetic", "kind_of_order_is_decided_in_this_method": true, "net_moment_μB_per_formula_unit": 0.0, "site_moments_μB": {"Ta": [0.07, -0.07], "Mn": [2.03, -2.03]}, "with_spin_orbit": {"sizes_of_spin_moments_μB": {"Mn": 2.01}}, "without_it_on_the_same_k_points": {"sizes_of_spin_moments_μB": {"Mn": 2.04}}, "list_of_orders": [{"order": "the ground state's order (spins opposed in none of the Mn–Mn pairs at 2.52 Å and all at 6.22 Å)", "energy_meV_per_magnetic_atom": -6.5}, {"order": "parallel spins", "energy_meV_per_magnetic_atom": 0}, {"order": "spins opposed in none of the Mn–Mn pairs at 2.52 Å and half at 6.22 Å", "energy_meV_per_magnetic_atom": 3.8}, {"order": "spins opposed in half of the Mn–Mn pairs at 2.52 Å and half at 6.22 Å", "energy_meV_per_magnetic_atom": 88}, {"order": "spins opposed in all of the Mn–Mn pairs at 2.52 Å and none at 6.22 Å", "energy_meV_per_magnetic_atom": 165}]}, "structure": {"cell": {"a": 6.212, "c": 5.046}, "sites": [["Ta", "8m", 0.1547, 0.3341, 0], ["Mn", "2a", 0, 0, 0.25], ["Si", "2c", 0.5, 0.5, 0.25]], "relaxed_in": "r²SCAN", "starting_structure": "a calculated one from the Alexandria database"}, "ground_state": {"method": "r²SCAN", "program": "dft", "energy_above_hull_meV_per_atom": 92}, "notes_on_the_results": {"notes": ["By their coarse meshes of k-points, the list's energies can be several meV off.", "Spins are parallel out to 5.05 Å, and opposed in all of the Mn–Mn pairs at 6.21 Å and in all at 6.71 Å. The spins form alternating (110) layers, 4.4 Å apart.", "This is the lowest state found from 15 collinear starts. The list's distances and energies, per Mn, are from rougher runs with fewer k-points, on the structure relaxed from parallel spins. With the two compared states relaxed and with the full k-points, this state lies 9.8 meV per Mn below parallel spins. The list leaves out further states, from +93 up."]}}